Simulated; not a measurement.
{"material": "amorphous SiO₂/largely crystalline HfO₂ with an oxide layer of 75% W and 25% Rb", "family": "dipole layers between amorphous silica and largely crystalline hafnia", "design": {"dopant": "W", "codopant": "Rb", "share": 25}, "added_cations_1e14_per_cm2": {"Rb": 1.81, "W": 5.44}, "method": "Learned potentials made this structure. NEP89 quenched the two films, and PET-MAD relaxed them, and then, with every mass set to 25 u, melted the middle of the stack at 5000 K, held it at 3200 K for 4.5 ps, cooled it to 1400 K in 9 ps and then to 100 K, and relaxed it. r²SCAN at 500 eV (PAW, Γ point, dipole correction) then relaxed it for up to 12 steps, towards 0.12 eV/Å. Atoms tagged 0 stayed where the potentials put them, and those tagged 2 moved as one body. The undoped stacks' and crystalline oxides' values were calculated beforehand in the DFT code, with the same PAW files. A threshold shift is the vacuum step of a blank, which is the same stack with a layer of HfO₂, less this stack's.", "check_against_measurements": "This method missed its check: for six elements, differences between mean shifts were 0.32 V off, where 0.25 was allowed and predicting no change gives 0.44. That supports a large change's direction, and not its size. The other quantities are unchecked. No measured shift was compared for Rb. No measured shift was compared for W.", "limits": "There is no silicon channel, gate metal or fixed charge, and the layer was put at the interface by hand. The potentials have no explicit long-range electrostatics. PET-MAD's energies favour large dipoles more than r²SCAN's do, so it probably exaggerates differences between layers. The slab's free faces can set its gap. The melt's height is fixed by an assumed volume for each oxide, which the added thickness mostly repeats.", "note": "This is one small glass. Its step scatters from glass to glass by 0.6 to 1.2 V, depending on the layer, so only the mean of many is a prediction. A state's shares are as the DFT code divides it among the atoms, and another division would give other shares.", "zero_of_the_shifts": "The blank only adds HfO₂ to HfO₂, which should shift nothing, yet its vacuum step lies 0.26 ± 0.05 V from that of the stack with no layer, for an unknown cause. So the zero of these shifts is unsure by about that much, and those from the blank were mostly more negative than the measured ones.", "threshold_shift_of_all_cells_V": {"mean": -0.943, "standard_error": 0.091, "cells": 125, "mean_from_the_stack_with_no_layer": -0.665}, "r2SCAN": {"vacuum_step_hafnia_less_silica_eV": -0.082, "slab_gap_eV": 3.307, "highest_filled_state_shares": {"O": 0.96, "Si": 0.0, "Hf": 0.04, "W": 0.0, "Rb": 0.0}, "lowest_empty_state_shares": {"O": 0.38, "Si": 0.0, "Hf": 0.12, "W": 0.5, "Rb": 0.0}, "threshold_shift_V": -1.306, "largest_force_left_eV_per_angstrom": 0.339, "dopants": {"Rb": {"effective_coordination_number": 5.91, "oxygen_bond_angstrom": 2.981, "share_of_its_oxygens_on_Si": 0.25, "share_of_its_oxygens_on_Hf": 0.5}, "W": {"effective_coordination_number": 4.37, "oxygen_bond_angstrom": 1.822, "share_of_its_oxygens_on_Si": 0.04, "share_of_its_oxygens_on_Hf": 0.78}}, "Si_O_Si_bridges": 47, "oxygens_on_one_Si": 2, "O_O_bonds": 0}, "structure_from_the_learned_potentials": {"cell_angstrom": [10.5, 10.5, 30.0], "elements": "O O O Si O O Si Si O O O O O O Si O O Si Si O O O Si O O Si Si Si Si O O O Si Si O O O O O O O O O Si O Si O O O O O O Si Si Si O Si O Si O Si O O Si O Si Si O O O O O O O Hf O O O Hf O O O Hf O O O O Hf Hf Hf O Hf Hf Hf O Hf Hf O Hf O Hf Hf O O O Hf Hf O O O O O Hf O O O Hf O O O Hf Hf O Hf O Hf Hf O O O O O O O O O Hf O O O O O O O O W Rb W O W O W O W W O O O O O O O O O O O O O O O Rb", "tags": "001010111011001110000110000011110101011110001100110011000111111100001100212122211211121222112121112111212212211112122212222121111112221122221212111111111111111111111111111", "positions_angstrom": [[1.993, 1.491, 8.628], [4.124, 2.274, 7.231], [0.631, 8.24, 9.857], [9.264, 4.665, 5.706], [8.54, 8.835, 9.729], [5.684, 2.677, 5.199], [4.694, 10.089, 9.251], [3.757, 4.06, 10.916], [8.181, 0.82, 10.105], [8.797, 4.752, 7.261], [7.178, 8.32, 11.936], [0.955, 5.729, 9.439], [2.145, 7.383, 7.691], [10.11, 0.345, 8.383], [6.432, 5.364, 10.266], [9.748, 8.514, 12.326], [3.505, 3.62, 9.4], [0.971, 0.713, 7.62], [4.201, 2.12, 5.625], [4.209, 0.537, 5.263], [8.827, 8.846, 5.716], [4.07, 2.761, 11.816], [8.697, 10.283, 8.971], [0.707, 1.694, 6.337], [6.186, 9.282, 5.695], [2.077, 8.446, 6.458], [9.853, 7.606, 6.026], [4.667, 9.713, 6.084], [4.774, 1.365, 11.445], [3.856, 7.977, 12.125], [7.629, 4.907, 11.274], [6.567, 4.538, 8.877], [0.854, 7.152, 8.655], [8.86, 3.87, 11.055], [7.365, 2.613, 7.33], [4.984, 5.116, 10.933], [4.688, 10.034, 7.672], [3.408, 9.351, 9.916], [1.654, 9.391, 11.913], [1.032, 6.752, 11.914], [3.987, 0.142, 12.154], [10.065, 7.369, 7.652], [2.804, 2.816, 5.052], [7.881, 3.848, 8.248], [4.718, 1.111, 9.83], [7.87, 1.2, 11.649], [1.689, 9.894, 7.063], [1.978, 3.761, 7.329], [10.279, 4.495, 11.491], [6.652, 6.89, 9.828], [3.549, 8.567, 5.783], [7.71, 10.076, 7.719], [3.218, 9.358, 11.532], [1.032, 5.407, 11.033], [2.926, 2.761, 8.198], [8.186, 3.61, 5.033], [1.425, 3.113, 5.944], [5.995, 9.386, 9.87], [8.307, 8.968, 12.898], [8.34, 0.095, 12.724], [7.107, 8.336, 10.326], [8.68, 2.56, 11.981], [6.307, 1.453, 11.895], [0.587, 8.252, 11.493], [9.304, 6.249, 5.29], [7.235, 2.443, 5.708], [7.643, 9.903, 6.109], [7.726, 0.898, 5.417], [8.858, 3.452, 9.486], [2.376, 4.653, 11.484], [0.268, 4.088, 5.373], [0.856, 7.983, 5.474], [8.305, 4.888, 24.914], [6.012, 4.374, 16.882], [1.76, 3.135, 24.538], [9.608, 1.396, 21.254], [8.302, 1.388, 24.91], [0.289, 10.136, 23.153], [9.675, 8.385, 23.439], [4.544, 1.397, 21.361], [4.576, 3.259, 15.034], [0.287, 3.137, 23.151], [2.641, 6.597, 17.409], [6.166, 8.517, 17.467], [9.527, 5.032, 21.312], [3.012, 10.143, 22.955], [1.123, 0.259, 17.721], [1.761, 10.136, 24.54], [1.761, 6.634, 24.534], [7.012, 6.635, 24.542], [2.376, 2.667, 17.484], [5.5, 3.165, 20.799], [4.427, 8.388, 23.437], [3.238, 10.402, 20.792], [3.055, 8.388, 24.906], [8.081, 10.462, 20.86], [8.044, 6.401, 20.811], [7.033, 4.56, 20.906], [7.008, 3.135, 24.539], [9.053, 8.282, 21.342], [2.224, 3.405, 19.244], [0.314, 0.984, 19.445], [0.612, 1.387, 24.966], [2.218, 1.578, 20.139], [3.055, 4.885, 24.905], [9.675, 1.386, 23.439], [0.168, 8.25, 19.997], [5.864, 8.389, 24.967], [5.537, 3.135, 23.149], [4.127, 8.416, 21.232], [1.423, 7.154, 20.957], [6.417, 5.892, 14.649], [4.411, 2.698, 17.099], [3.014, 6.637, 22.951], [7.192, 1.9, 20.551], [5.54, 6.637, 23.152], [4.422, 1.385, 23.439], [0.614, 4.888, 24.964], [3.454, 4.819, 16.65], [8.263, 10.136, 22.956], [7.01, 10.136, 24.539], [9.673, 4.886, 23.439], [8.305, 8.386, 24.912], [3.243, 6.561, 20.759], [0.614, 8.383, 24.965], [8.803, 3.3, 20.614], [6.666, 7.657, 15.597], [4.415, 3.17, 19.117], [9.173, 6.925, 19.07], [9.099, 1.605, 18.049], [4.269, 4.833, 21.31], [8.262, 6.636, 22.956], [0.29, 6.635, 23.145], [5.863, 4.886, 24.964], [6.464, 9.718, 20.057], [0.999, 7.59, 18.311], [4.426, 4.886, 23.435], [5.861, 1.385, 24.965], [3.008, 3.131, 22.952], [3.054, 1.387, 24.915], [8.245, 4.053, 18.723], [8.259, 3.139, 22.955], [1.82, 0.172, 15.031], [5.541, 10.137, 23.146], [8.003, 8.605, 14.423], [7.93, 2.811, 17.434], [1.49, 3.936, 14.584], [3.895, 7.425, 13.919], [4.006, 7.244, 18.869], [9.85, 7.024, 17.217], [6.364, 7.176, 19.988], [5.037, 4.97, 15.489], [3.895, 5.6, 13.822], [2.482, 10.363, 16.595], [5.432, 8.531, 19.099], [2.393, 5.405, 19.141], [2.789, 8.628, 16.772], [5.24, 8.587, 14.392], [9.891, 8.594, 16.535], [8.537, 3.184, 15.849], [8.21, 6.576, 16.545], [4.053, 0.758, 16.609], [0.669, 5.992, 16.465], [1.315, 9.853, 20.392], [9.396, 9.971, 19.474], [6.352, 1.907, 17.398], [4.505, 6.85, 15.981], [0.208, 3.077, 19.58], [2.325, 7.858, 14.411], [4.104, 9.865, 19.048], [9.597, 0.514, 15.317]]}, "structure_after_r2SCAN": {"cell_angstrom": [10.5, 10.5, 30.0], "elements": "O O O Si O O Si Si O O O O O O Si O O Si Si O O O Si O O Si Si Si Si O O O Si Si O O O O O O O O O Si O Si O O O O O O Si Si Si O Si O Si O Si O O Si O Si Si O O O O O O O Hf O O O Hf O O O Hf O O O O Hf Hf Hf O Hf Hf Hf O Hf Hf O Hf O Hf Hf O O O Hf Hf O O O O O Hf O O O Hf O O O Hf Hf O Hf O Hf Hf O O O O O O O O O Hf O O O O O O O O W Rb W O W O W O W W O O O O O O O O O O O O O O O Rb", "tags": "001010111011001110000110000011110101011110001100110011000111111100001100212122211211121222112121112111212212211112122212222121111112221122221212111111111111111111111111111", "positions_angstrom": [[1.993, 1.491, 8.628], [4.124, 2.274, 7.231], [0.732, 8.264, 9.842], [9.264, 4.665, 5.706], [8.619, 8.838, 9.722], [5.684, 2.677, 5.199], [4.788, 10.08, 9.262], [3.793, 4.065, 10.897], [8.201, 0.829, 10.096], [8.797, 4.752, 7.261], [7.333, 8.406, 11.991], [0.984, 5.732, 9.434], [2.145, 7.383, 7.691], [10.11, 0.345, 8.383], [6.43, 5.366, 10.274], [9.901, 8.475, 12.246], [3.54, 3.588, 9.394], [0.971, 0.713, 7.62], [4.201, 2.12, 5.625], [4.209, 0.537, 5.263], [8.827, 8.846, 5.716], [4.272, 2.822, 11.798], [8.706, 10.285, 8.97], [0.707, 1.694, 6.337], [6.186, 9.282, 5.695], [2.077, 8.446, 6.458], [9.853, 7.606, 6.026], [4.667, 9.713, 6.084], [4.92, 1.389, 11.46], [4.117, 8.078, 12.251], [7.541, 4.794, 11.311], [6.574, 4.565, 8.866], [0.854, 7.152, 8.655], [8.869, 3.896, 11.059], [7.365, 2.613, 7.33], [4.931, 5.216, 10.854], [4.688, 10.034, 7.672], [3.528, 9.349, 9.986], [1.814, 9.361, 11.976], [1.257, 6.758, 11.88], [4.068, 0.224, 12.187], [10.065, 7.369, 7.652], [2.804, 2.816, 5.052], [7.881, 3.848, 8.248], [4.858, 1.102, 9.847], [8.003, 1.205, 11.66], [1.689, 9.894, 7.063], [1.978, 3.761, 7.329], [10.226, 4.653, 11.46], [6.789, 6.882, 9.921], [3.549, 8.567, 5.783], [7.71, 10.076, 7.719], [3.385, 9.38, 11.608], [1.079, 5.405, 11.033], [2.926, 2.761, 8.198], [8.186, 3.61, 5.033], [1.425, 3.113, 5.944], [6.084, 9.349, 9.858], [8.534, 9.014, 12.906], [8.602, 0.128, 12.686], [7.213, 8.348, 10.383], [8.812, 2.566, 11.959], [6.44, 1.405, 11.959], [0.764, 8.241, 11.473], [9.304, 6.249, 5.29], [7.235, 2.443, 5.708], [7.643, 9.903, 6.109], [7.726, 0.898, 5.417], [8.862, 3.478, 9.484], [2.363, 4.534, 11.469], [0.268, 4.088, 5.373], [0.856, 7.983, 5.474], [9.341, 5.331, 25.03], [6.648, 4.646, 17.154], [2.797, 3.578, 24.654], [10.658, 1.867, 21.348], [9.339, 1.832, 25.026], [1.326, 10.579, 23.269], [10.712, 8.828, 23.556], [5.583, 1.823, 21.484], [5.365, 3.417, 15.314], [1.324, 3.58, 23.267], [3.486, 7.021, 17.6], [6.996, 8.792, 17.667], [10.544, 5.461, 21.408], [4.048, 10.586, 23.071], [2.241, 0.459, 18.017], [2.798, 10.579, 24.657], [2.798, 7.078, 24.65], [8.048, 7.078, 24.658], [3.685, 2.52, 17.442], [6.527, 3.573, 20.881], [5.464, 8.831, 23.553], [4.225, 10.859, 20.929], [4.092, 8.831, 25.023], [9.098, 10.905, 20.976], [9.024, 6.841, 20.96], [8.108, 4.953, 20.868], [8.044, 3.578, 24.655], [10.096, 8.725, 21.453], [3.355, 3.709, 19.044], [1.38, 1.386, 19.57], [1.649, 1.83, 25.083], [3.286, 2.044, 20.201], [4.092, 5.328, 25.021], [10.712, 1.829, 23.555], [1.156, 8.699, 20.069], [6.901, 8.833, 25.083], [6.574, 3.578, 23.265], [5.151, 8.854, 21.316], [2.425, 7.593, 21.004], [7.038, 6.03, 14.919], [5.759, 2.606, 17.207], [4.05, 7.08, 23.067], [8.254, 2.319, 20.615], [6.576, 7.081, 23.268], [5.459, 1.828, 23.555], [1.651, 5.332, 25.08], [3.967, 5.157, 16.797], [9.3, 10.579, 23.072], [8.047, 10.579, 24.655], [10.71, 5.329, 23.556], [9.342, 8.829, 25.028], [4.225, 6.932, 20.88], [1.651, 8.826, 25.081], [9.866, 3.745, 20.67], [7.281, 7.805, 15.816], [5.505, 3.392, 19.16], [10.053, 7.341, 19.225], [10.529, 1.849, 17.825], [5.356, 5.239, 21.409], [9.298, 7.079, 23.072], [1.326, 7.078, 23.261], [6.9, 5.329, 25.08], [7.506, 10.125, 20.132], [1.828, 7.946, 18.351], [5.463, 5.329, 23.551], [6.898, 1.828, 25.081], [4.045, 3.575, 23.068], [4.09, 1.831, 25.031], [9.403, 4.258, 18.669], [9.296, 3.583, 23.071], [2.85, 0.651, 15.282], [6.578, 10.58, 23.262], [8.472, 8.707, 14.46], [9.324, 3.035, 17.346], [2.209, 3.902, 14.994], [4.444, 7.581, 14.041], [4.874, 7.68, 19.016], [10.584, 7.318, 17.334], [7.271, 7.562, 20.226], [5.631, 5.169, 15.792], [4.545, 5.774, 14.028], [3.593, 10.806, 16.81], [6.357, 8.924, 19.336], [3.423, 5.713, 19.316], [3.746, 9.043, 16.929], [5.818, 8.676, 14.435], [10.694, 8.832, 16.524], [9.831, 3.588, 15.776], [8.906, 6.879, 16.737], [5.389, 0.765, 16.61], [1.302, 6.179, 16.67], [2.306, 10.286, 20.614], [10.383, 10.438, 19.579], [7.755, 2.119, 17.279], [5.253, 7.106, 16.236], [1.332, 3.463, 19.496], [2.945, 7.966, 14.778], [5.094, 10.335, 19.186], [10.6, 0.477, 14.986]]}, "run_times": ["melt and quench of 2 cells with the learned potential PET-MAD, 64 runs (171 atoms): 2,789 to 5,677 s each on 4 vCPUs (AMD EPYC, Intel Xeon).", "r²SCAN relaxation, 128 runs (171 atoms): 146 to 1,477 s each on 16 vCPUs (AMD EPYC, Intel Xeon).", "HSE06 single point, 4 runs (171 atoms): 483 to 1,180 s each on 16 vCPUs (AMD EPYC, Intel Xeon)."]}